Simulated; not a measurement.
{"formula": "NaMgF3", "space_group": "Pnma", "property": "relaxed structure and ground state", "method": {"name": "r²SCAN+D3", "program": "dft", "in_general": "The crystal is relaxed with density functional theory in a plane-wave PAW code, using r²SCAN+D3, with spin. That is r²SCAN, a meta-GGA functional, with the D3(BJ) correction for dispersion forces. DFT starts from a learned potential's guess (PET-MAD or PET-OMat) where that lies near the starting structure, and from the starting structure too where the guess goes far. A few collinear magnetic orders are tried wherever a moment survives, and the relaxation keeps the starting symmetry unless such an order lowers it. All this is at 0 K, for perfectly ordered crystals, without zero-point energy, spin–orbit coupling or a Hubbard U. D3 adds an attraction between pairs of atoms, whose strength goes by their elements and their numbers of neighbours. It is used with Becke–Johnson damping and without its three-body term. D4 has one, but its pair terms differ too, since they depend on charges and have other fitted numbers. In the binding between layers, chains or molecules, that difference outweighed the triples in about half of 38 crystals that we compared. For some elements the pairs' strength can change abruptly with the number of neighbours, which put steps of up to 75 meV per atom in the energies of their measured crystals as we scaled the cells. Such steps turned up with Cr, Mn, Fe, Co, Ni, Ge, Mo, Tc, Ru, Pd, In, Sn, W, Re, Tl and Pb, though seldom with some of them."}, "structure": {"cell": {"a": 5.462, "b": 7.584, "c": 5.289}, "sites": [["Na", "4c", 0.0537, 0.25, 0.4856], ["Mg", "4a", 0, 0, 0], ["F", "4c", 0.4686, 0.25, 0.5965], ["F", "8d", 0.203, 0.5504, 0.6998]], "relaxed_in": "r²SCAN+D3", "starting_structure": "a measured one from the Crystallography Open Database", "before_relaxation": {"space_group": "Pnma", "cell": {"a": 5.489, "b": 7.669, "c": 5.362}, "sites": [["Na", "4c", 0.044, 0.25, 0.4906], ["Mg", "4a", 0, 0, 0], ["F", "4c", 0.4727, 0.25, 0.5863], ["F", "8d", 0.2041, 0.547, 0.703]]}}, "values": {"volume_Å3_per_atom": 10.95, "density_g_per_cm3": 3.16, "formation_energy_eV_per_atom": -3.547, "band_gap_eV": 8.15, "least_direct_gap_eV": 8.16, "magnetic_order": "none"}, "measured": ["Measured at 300 K: a = 5.489 Å, b = 7.669 Å and c = 5.362 Å (Mitchell et al., Physics and Chemistry of Minerals, 2007; COD 9010943). The relaxed volume is 2.9% smaller. In the measured cell, the relaxed fractional coordinates put every atom within 0.06 Å of its measured place."], "notes_on_the_results": {"notes": ["Relaxed NaMgF₃: space group Pnma, 20 atoms in the primitive cell, 10.95 Å³ per atom, 3.16 g/cm³", "Neighbours: Na has 8 F at 2.26 to 2.67 Å [1 more F at 3.11 Å]. Mg has 6 F at 1.97 Å [MgF₆ octahedron]. F1 has 2 Mg at 1.97 Å (148° apart) and 2 Na at 2.26 and 2.34 Å. F2 has 2 Mg at 1.97 Å (149° apart) and 3 Na (1 at 2.28, 1 at 2.52 and 1 at 2.67 Å). The shortest Na–Mg distance is 3.09 Å, Na–Na 3.70 Å and Mg–Mg 3.79 Å.", "Formation energy: −3.547 eV per atom, from bcc Na (space group Im-3m), hcp Mg (space group P6_3/mmc) and F₂ molecules.", "Magnetism: no moments survive from a start with parallel spins.", "Band gap (r²SCAN+D3): 8.15 eV, indirect, from a point near k = (0.03, 0.29, 0.03) to Γ. At their nearest, the two edges' k-points lie 0.25 Å⁻¹ apart. The least direct gap is 8.16 eV, at Γ. Here k is in the reciprocal axes of the conventional cell."]}, "run_times": {"this_calculation": ["The learned potential PET-MAD, first guess at the structure, which DFT may not use (20 atoms): 10 s on 4 vCPUs (AMD EPYC).", "r²SCAN+D3 single point, 2 runs (20 atoms): 11 s (200 k-points) and 14 s (36 k-points, spin-polarised) on 4 vCPUs (AMD EPYC).", "r²SCAN+D3 relaxation (20 atoms, 36 k-points, 7 steps): 26 s on 4 vCPUs (AMD EPYC).", "r²SCAN+D3 single point with band energies (20 atoms, 54 k-points, bands at 72 k-points): 5 s on 16 vCPUs (AMD EPYC).", "r²SCAN+D3 single point with band energies (20 atoms, 54 k-points, bands at 11 k-points): 6 s on 4 vCPUs (AMD EPYC).", "s-dftd3, D3 dispersion energies at several volumes (20 atoms): 1 s on 4 vCPUs (AMD EPYC).", "Together these used 5.9 vCPU-minutes."]}}